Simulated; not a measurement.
{"formula": "C8H9N3O3", "space_group": "P2_1", "property": "Bader charges", "method": {"name": "r²SCAN+rVV10, with Bader's analysis of the density", "program": "our DFT code", "known_error": "In our tests on over 100 crystals, our DFT code's and VASP's mean charges of an element differed by 0.01 e in the median, and by about 0.3 e at most, in perchlorates, where our DFT code's match a calculation with all the electrons."}, "notes": ["Sites are numbered by element in the order of the structure's list, and are given only where an element's atoms differ by 0.05 e or more.", "A Bader charge is not an oxidation state: in a salt it's usually smaller, and in an alloy it also counts how the atoms share the space.", "Our own script averages the atoms' charges, and gives any maximum of the density on a bond between two like atoms of a non-metal or metalloid to those atoms."], "caution": "The crystal's structure or ground state is in some doubt; see the notes after the results.", "values": {"mean_charges_e": {"C": 0.21, "H": 0.21, "O": -0.76, "N": -0.44}, "charges_of_unlike_sites_e": {"C1": -0.05, "C2": -0.02, "C3": 0.01, "C4": 0.03, "C5": -0.02, "C6": 1.54, "C7": 0.22, "C8": 0.0, "H1": 0.08, "H2": 0.1, "H3": 0.07, "H4": 0.1, "H5": 0.07, "H6": 0.51, "H7": 0.42, "H8": 0.11, "H9": 0.43, "O1": -1.28, "O2": -0.51, "O3": -0.49, "N1": -0.95, "N2": -0.72, "N3": 0.36}, "mean_basin_volumes_Å3": {"C": 9.6, "H": 5.1, "O": 16.4, "N": 11.6}}, "structure": {"cell": {"a": 6.463, "b": 4.968, "c": 12.904, "beta": 94.6}, "sites": [["C", "2a", 0.004, 0.0137, 0.3792], ["C", "2a", 0.035, 0.8379, 0.2982], ["C", "2a", 0.0637, 0.9684, 0.8255], ["C", "2a", 0.1118, 0.1445, 0.7358], ["C", "2a", 0.1766, 0.5, 0.5694], ["C", "2a", 0.1869, 0.0459, 0.9259], ["C", "2a", 0.2923, 0.1356, 0.6816], ["C", "2a", 0.3249, 0.3091, 0.5997], ["H", "2a", 0.1002, 0.4988, 0.1615], ["H", "2a", 0.1216, 0.163, 0.4009], ["H", "2a", 0.0879, 0.7557, 0.8097], ["H", "2a", 0.1754, 0.8518, 0.2577], ["H", "2a", 0.2012, 0.6351, 0.5056], ["H", "2a", 0.2102, 0.6482, 0.9698], ["H", "2a", 0.3094, 0.0839, 0.1067], ["H", "2a", 0.4663, 0.2919, 0.5607], ["H", "2a", 0.4911, 0.8694, 0.0866], ["O", "2a", 0.226, 0.2848, 0.9491], ["O", "2a", 0.4097, 0.408, 0.3539], ["O", "2a", 0.4521, 0.811, 0.7883], ["N", "2a", 0.2411, 0.8433, 0.9895], ["N", "2a", 0.3341, 0.8866, 0.0904], ["N", "2a", 0.4557, 0.9388, 0.7073]], "relaxed_in": "r²SCAN+rVV10", "starting_structure": "a measured one from the Crystallography Open Database"}, "ground_state": {"method": "r²SCAN+rVV10", "program": "our DFT code", "energy_above_hull_meV_per_atom": 366, "magnetic_order": "none"}, "notes_on_the_results": {"notes": ["The remaining notes are on the crystal's structure and ground state.", "Its volume ends 6% smaller than in the measured structure from which it began. The calculation leaves out thermal and zero-point expansion.", "In our tests on crystals of molecules, so narrow a gap in r²SCAN+rVV10 was typically 25 to 40% narrower than HSE06's, which may itself be too narrow."]}, "run_times": {"this_property": ["Our DFT code, r²SCAN+rVV10 single point with Bader charges (46 atoms, 96 k-points): 37 s on 16 vCPUs (AMD EPYC)."]}}